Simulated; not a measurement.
{"formula": "AlF3", "space_group": "R-3c", "property": "infrared spectrum", "method": {"name": "r²SCAN, from the harmonic vibrations at Γ and the Born charges", "program": "dft", "known_error": "In our tests of r²SCAN on 200 measured infrared and Raman lines of 41 crystals, half of the frequencies were within 1.6% and nine in ten within 7%, soft ones worst, but no intensity was compared with a measurement."}, "notes": ["By symmetry, the optical modes are A1g + 3Eg, seen in Raman spectra alone; 2A2u + 4Eu, seen in infrared spectra alone; and 2A1u + 2A2g, seen in neither.", "The lines are at their harmonic, transverse frequencies. Stability away from Γ wasn't calculated. Only some are described one by one, mostly the strongest. Intensities are areas, averaged over directions and for a mole of the formula as it's written. A relative one has the largest as 100, and is null where symmetry forbids the line. Brackets give the direction of the field that is absorbed. Only the main shares of the kinetic energy are given. A line with no motion named may still stretch bonds.", "The remaining notes are on the crystal's structure and ground state.", "The gap of a halide in r²SCAN is typically 25 to 35% too narrow, by our tests."], "values": {"infrared_active_lines": 6, "strongest_line_cm-1": 651, "its_intensity_km_per_mol": 514, "total_intensity_km_per_mol": 1474, "highest_polar_longitudinal_frequency_cm-1": 805, "lines": [{"frequency_cm-1": 120, "symmetry": "Eg", "relative_intensity": null, "raman_active": true, "kinetic_energy": "F 100%"}, {"frequency_cm-1": 335, "symmetry": "A2u (∥ c)", "relative_intensity": 40, "raman_active": false, "kinetic_energy": "F 57%, Al 43%"}, {"frequency_cm-1": 347, "symmetry": "Eu (⊥ c)", "relative_intensity": 73, "raman_active": false, "kinetic_energy": "F 51%, Al 49%"}, {"frequency_cm-1": 545, "symmetry": "Eu (⊥ c)", "relative_intensity": 16, "raman_active": false, "kinetic_energy": "Al 95%", "motion": "stretches Al–F"}, {"frequency_cm-1": 645, "symmetry": "A2u (∥ c)", "relative_intensity": 57, "raman_active": false, "kinetic_energy": "F 75%, Al 25%", "motion": "stretches Al–F"}, {"frequency_cm-1": 651, "symmetry": "Eu (⊥ c)", "relative_intensity": 100, "raman_active": false, "kinetic_energy": "F 77%, Al 23%", "motion": "stretches Al–F"}, {"frequency_cm-1": 700, "symmetry": "A2g", "relative_intensity": null, "raman_active": false, "kinetic_energy": "F 100%", "motion": "stretches Al–F"}], "all_absorbing_lines_cm-1": [242, 335, 347, 545, 645, 651], "their_relative_intensities": [1, 40, 73, 16, 57, 100]}, "structure": {"cell": {"a": 4.883, "c": 12.482}, "sites": [["Al", "6b", 0, 0, 0], ["F", "18e", 0.4134, 0, 0.25]], "relaxed_in": "r²SCAN", "starting_structure": "a measured one from the Crystallography Open Database"}, "ground_state": {"method": "r²SCAN", "program": "dft", "energy_above_hull_meV_per_atom": 0, "magnetic_order": "none"}, "notes_on_the_results": {"notes": ["The Born charges, as means over directions and each element's atoms, are 2.97 for Al and −0.99 for F."]}, "run_times": {"this_property": ["r²SCAN DFPT Γ-point phonons, permittivity and Born charges with their ground state (8 atoms, 5×5×5 k-mesh): 19 s on 16 vCPUs (AMD EPYC)."]}}